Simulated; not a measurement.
{"formula": "YBi2O4F", "space_group": "P4/mmm", "property": "band gap under pressure", "method": {"name": "r²SCAN, from cells of slightly less and more volume with the shape and atoms relaxed, at 0 K", "program": "dft", "known_error": "In our tests of r²SCAN on nine mostly stiff crystals without moments, the gap's dE/d ln V was on average 1.0 eV from the measured one and its dE/dP 7 meV per GPa, though a soft crystal's error per GPa can be many times that."}, "notes": ["The slopes leave out spin–orbit coupling, which can change them.", "The remaining notes are on the crystal's structure and ground state.", "The gap in r²SCAN is typically 20 to 30% too narrow, by our tests.", "With spin–orbit coupling a gap in r²SCAN is usually too narrow, so it needn't be nearer the real one than the gap without."], "caution": "Some of these results are doubtful; see the notes after them.", "values": {"gap_slope_with_pressure_meV_per_GPa": -11.2, "gap_slope_with_log_volume_eV": 1.03, "least_direct_gap_slope_with_log_volume_eV": 0.27, "hydrostatic_bulk_modulus_GPa": 92.2}, "structure": {"cell": {"a": 3.803, "c": 8.534}, "sites": [["Y", "1a", 0, 0, 0], ["Bi", "2h", 0.5, 0.5, 0.2951], ["O", "4i", 0, 0.5, 0.163], ["F", "1b", 0, 0, 0.5]], "relaxed_in": "r²SCAN", "starting_structure": "a calculated one from the Open Quantum Materials Database"}, "ground_state": {"method": "r²SCAN", "program": "dft", "energy_above_hull_meV_per_atom": 30, "band_gap_eV": 1.72, "band_gap_with_spin_orbit_eV": 1.58, "magnetic_order": "none"}, "notes_on_the_results": {"notes": ["With 2% less and more volume (steps of 0.02 in ln V), and the shape and atoms relaxed, the pressure changes by +1.97 and −1.72 GPa, which is a bulk modulus of 92.2 GPa. Each 1% of volume changes a by 0.25% and c by 0.49%.", "The r²SCAN gap changes by −21 meV when squeezed and by +21 meV when stretched, so dE/d ln V is 1.03 eV and dE/dP is −11.2 meV per GPa.", "The least direct gap changes by −5 meV when squeezed and by +6 meV when stretched, so its dE/d ln V is 0.27 eV and its dE/dP is −3.0 meV per GPa.", "In this method a strain lowers the structure's energy, so it is mechanically unstable, and these results are for it with its symmetry kept.", "A slope of under 1 eV in the volume is within the method's error, so even its sign is unsure."]}, "run_times": {"this_property": ["r²SCAN relaxation in a fixed cell, 5 runs (8 atoms, 294 k-points): from 10 s (1 step) to 19 s (4 steps) on 4 vCPUs (AMD EPYC), summing to 73 s.", "r²SCAN single point with band energies, 3 runs (8 atoms, 72 k-points, bands at 28 k-points): 9 to 10 s each on 4 vCPUs (AMD EPYC), summing to 28 s.", "Together these used 6.7 vCPU-minutes."]}}